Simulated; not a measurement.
{"formula": "Tl3TeBr7", "space_group": "Cm", "property": "Bader charges", "method": {"name": "r²SCAN+rVV10, with Bader's analysis of the density", "program": "our DFT code", "known_error": "In our tests on over 100 crystals, our DFT code's and VASP's mean charges of an element differed by 0.01 e in the median, and by about 0.3 e at most, in perchlorates, where our DFT code's match a calculation with all the electrons."}, "notes": ["Sites are numbered by element in the order of the structure's list, and are given only where an element's atoms differ by 0.05 e or more.", "A Bader charge is not an oxidation state: in a salt it's usually smaller, and in an alloy it also counts how the atoms share the space.", "Our own script averages the atoms' charges, and gives any maximum of the density on a bond between two like atoms of a non-metal or metalloid to those atoms.", "The values leave out spin–orbit coupling.", "The remaining notes are on the crystal's structure and ground state.", "Without spin–orbit coupling, the gap in r²SCAN+rVV10 of a halide of Tl or Pb is typically about 10% too narrow.", "With spin–orbit coupling a gap in r²SCAN+rVV10 is usually too narrow, so it needn't be nearer the real one than the gap without."], "caution": "The crystal's structure or ground state is in some doubt; see the notes after the results.", "structure": {"cell": {"a": 11.548, "b": 9.513, "c": 8.696, "beta": 123.51}, "sites": [["Tl", "2a", 0, 0, 0], ["Tl", "4b", 0.0141, 0.3002, 0.5669], ["Te", "2a", 0.5072, 0, 0.059], ["Br", "2a", 0.3229, 0, 0.1587], ["Br", "2a", 0.7025, 0, 0.9747], ["Br", "2a", 0.9913, 0, 0.636], ["Br", "4b", 0.1478, 0.2884, 0.3034], ["Br", "4b", 0.353, 0.1959, 0.7912]], "relaxed_in": "r²SCAN+rVV10", "starting_structure": "a calculated one from the Alexandria database"}, "values": {"mean_charges_e": {"Tl": 0.7, "Te": 1.43, "Br": -0.5}, "charges_of_unlike_sites_e": {"Br1": -0.48, "Br2": -0.5, "Br3": -0.62, "Br4": -0.48, "Br5": -0.48}, "mean_basin_volumes_Å3": {"Tl": 32.9, "Te": 19.8, "Br": 37.9}}, "ground_state": {"method": "r²SCAN+rVV10", "program": "our DFT code", "energy_above_hull_meV_per_atom": 73, "magnetic_order": "none"}, "notes_on_the_results": {"notes": ["The basins leave out 4% of the cell, where the density is under 0.001 electrons per bohr³.", "The remaining notes are on the crystal's structure and ground state.", "The crystal's relaxation moved far from the starting structure."]}, "run_times": {"this_property": ["Our DFT code, r²SCAN+rVV10 single point with Bader charges (11 atoms, 100 k-points): 23 s on 16 vCPUs (Intel Xeon)."]}}